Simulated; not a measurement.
{"formula": "NiCu3", "space_group": "I4/mmm", "property": "relaxed structure and formation energy", "method": {"name": "r²SCAN", "program": "dft", "known_error": "On alloys and other crystals with few anions or none in our tests, it missed measured formation enthalpies by 0.05 eV per atom and volumes by 1.5% on average. Its competing phases and elements may have used one too. Put on one zero, their energies agreed within 0.13 meV per atom in nine of ten, but about one magnetic run in fifty ended in another state."}, "notes": ["A learned potential took the relaxation's first steps, and DFT finished it. No distortion of lower symmetry was looked for, except any that an order of spins or orbitals brings, so the crystal may be unstable against one.", "The hull is built from a list of measured and predicted phases of these elements, in the same method. Most of those were relaxed by a learned potential and then loosely by DFT, which in a few left the potential's cell as it was.", "In our tests the cohesive energies of 22 transition metals missed by 0.4 eV per atom on average, and a compound carries its elements' errors in proportion.", "The states at the Fermi level are averaged over about 0.1 eV.", "A label such as Cu1 counts that element's sites, in the structure's order.", "The formation energy is relative to ferromagnetic fcc Ni and fcc Cu."], "structure": {"cell": {"a": 3.573, "c": 13.938}, "sites": [["Ni", "4e", 0, 0, 0.1252], ["Cu", "4c", 0, 0.5, 0], ["Cu", "4d", 0, 0.5, 0.25], ["Cu", "4e", 0, 0, 0.3749]], "relaxed_in": "r²SCAN", "before_relaxation": {"source": "a calculated one from the Alexandria database", "space_group": "I4/mmm", "cell": {"a": 3.624, "c": 14.108}, "sites": [["Ni", "4e", 0, 0, 0.1253], ["Cu", "4c", 0, 0.5, 0], ["Cu", "4d", 0, 0.5, 0.25], ["Cu", "4e", 0, 0, 0.3749]]}}, "values": {"formation_energy_eV_per_atom": 0.024, "energy_above_hull_meV_per_atom": 24, "cohesive_energy_eV_per_atom": 4.06, "band_gap_eV": 0.0, "states_at_fermi_level_per_eV_per_atom": 0.34, "unenhanced_sommerfeld_coefficient_mJ_per_K2_per_mol_of_atoms": 0.81, "density_g_per_cm3": 9.31, "volume_Å3_per_atom": 11.12, "magnetic_order": "none", "dimensions_of_bonding": 3, "is_polar": false, "nearest_neighbours_Å": {"Cu–Cu": 2.49, "Ni–Cu": 2.49}, "neighbours": {"Ni": "12 Cu (4 at 2.49, 4 at 2.50 and 4 at 2.53 Å) [cuboctahedron]", "Cu1": "8 Cu (4 at 2.50 and 4 at 2.53 Å) and 4 Ni at 2.50 Å [cuboctahedron]", "Cu2": "4 Ni at 2.49 Å and 8 Cu (4 at 2.49 and 4 at 2.53 Å) [cuboctahedron]", "Cu3": "8 Cu (4 at 2.49 and 4 at 2.50 Å) and 4 Ni at 2.53 Å [cuboctahedron]"}, "shortest_distances_of_other_pairs_Å": {"Ni–Ni": 3.49}, "lowest_mixture_of_other_formulas": [{"formula": "Cu", "share_of_atoms": 0.75}, {"formula": "Ni", "share_of_atoms": 0.25}], "energy_above_that_mixture_meV_per_atom": 24}, "measured": ["Measured on Cu0.75Ni0.25 (alloy, Fm-3m): band gap 0 eV (metallic, no gap)."], "notes_on_the_results": {"notes": ["Another structure of this formula, one built by analogy with a form of PdCu₃, in space group P4/mmm, lies 1 meV per atom above the crystal, which counts as a tie, and has nearly the same volume.", "No lower state came from starting with parallel or opposed spins."]}, "run_times": {"relaxation_and_ground_state": ["The learned potential PET-OMat, first guess at the structure, which DFT may not use (8 atoms): 8 s on 4 vCPUs (Intel Xeon).", "r²SCAN single point, 10 runs: from 5 s (8 atoms, 400 k-points, light settings) to 29 s (16 atoms, 196 k-points, spin-polarised, light settings) on 4 vCPUs (AMD EPYC), summing to 2.2 min.", "r²SCAN single point, 2 runs (16 atoms, 200 k-points, spin-polarised, light settings): 11 to 18 s each on 16 vCPUs.", "r²SCAN relaxation (8 atoms, 512 k-points, 5 steps): 16 s on 4 vCPUs (AMD EPYC).", "r²SCAN single point with band energies (8 atoms, 512 k-points, bands at 223 k-points): 21 s on 4 vCPUs (AMD EPYC).", "Together these used 20 vCPU-minutes."]}}